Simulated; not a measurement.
{"series": "The hops that limit the travel of guests with a vacancy of Si in C54 TiSi2", "what_changes": "the guest", "about": "These values are gathered from the members' own records, and the series may have further members that aren't given here. A pair of members is compared in the methods that have both. The methods disagree on it if two put it in opposite orders, each by more than any stated margin, and it's otherwise too close to tell if one is within that margin. Signs are counted likewise. A percentage is null where the mean size is within the margin. Agreement between methods doesn't show that they're right.", "quantities": [{"quantity": "the migration volume, in Å³", "methods_and_checks": ["Plane-wave PAW DFT, from supercells' stresses, with each method on its own lattice. This kind missed its check against measurements. The main methods missed five measured migration volumes, all small and four of them in metals, by 93% of their mean size on average, and one in its sign. PBEsol came within 15% on average of ten activation volumes of diffusion in Cu, Ag, Au and Al, but those are mostly the vacancy's formation. Five interstitials' anisotropies at rest in bcc metals came within 4% on average, though four were measured only as one range. No compound or saddle's anisotropy was checked. The k-mesh suits the barrier and the migration volume, in which its error mostly cancels, but is coarse for each state's own relaxation volume and dipole. "], "members": [{"member": "As on a site of Si paired with a vacancy of Si", "note": "The atom that moves most is Si."}, {"member": "B on a site of Si paired with a vacancy of Si", "note": "The atom that moves most is Si.", "PBEsol": -0.6, "r²SCAN": -0.3, "RPBE": -0.5}, {"member": "Ge on a site of Si paired with a vacancy of Si", "note": "The atom that moves most is Si."}, {"member": "P on a site of Si paired with a vacancy of Si", "note": "The atom that moves most is Si."}]}]}